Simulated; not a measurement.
{"reaction": "P(NiPr2)3 → PH(NiPr2)2 + iPrN=CMe2", "what": "β-Hydride elimination from NiPr2 in tris(diisopropylamino)phosphine, in the gas", "ligands": {"NiPr2": "diisopropylamido"}, "about": "Each species is calculated as one uncharged molecule in vacuum, in its lowest form found, whatever its form in a real solid, liquid or vapour. Molecules are chosen to fill series, and some have never been made.", "series": ["β-Hydride elimination from NiPr2 in M(NiPr2)3, in the gas", "β-Hydride elimination from X in PX3, in the gas"], "method": {"program": "The DFT code, in Gaussian basis sets, with all electrons and scalar relativity (X2C).", "structures": "Shapes, conformers and spins were searched with the learned potential OrbMol-v2. The lowest few of each spin were then relaxed in PBE0-D3(BJ), which also gave the harmonic vibrations. That used x2c-TZVPPall on C and H, and the energies' basis on other atoms.", "energies": "Single points on those structures, each with a search for lower electronic states, in x2c-TZVPPall (quadruple zeta from K on) with added diffuse functions, and with no counterpoise correction. Open shells are unrestricted, and so is a singlet where that lowers it. Each species has the spin that is lowest in ωB97M-V, which is the main method. ωB97M(2) is a double hybrid.", "thermal_terms": "An ideal gas at 1 bar, of rigid rotors with PBE0-D3(BJ)'s unscaled harmonic vibrations. The entropy of modes under about 100 cm⁻¹ is damped by Grimme's formula. Only one conformer counts, so entropies and free energies of floppy molecules are rough. All the methods share these terms, and the spin–orbit shift.", "charges_and_bond_orders": "Intrinsic charges and spin populations come from the DFT code's own form of intrinsic atomic orbitals, and bond orders are Wiberg–Mayer indices in similar orbitals.", "spin_orbit_coupling": "Only degenerate radicals' first-order lowering is counted, from their PBE0 orbitals, or for a free atom from the DFT code's built-in PBE atom."}, "check_against_measurements": "This kind of step is unchecked, as the check had no such case. On 16 measured enthalpies of reductive elimination (of H2, CH4, SiH4 or a halogen, mostly from groups 13 and 14), ωB97M-V is off by a mean of 11 kJ/mol (3.7%), and passes the marks that were set beforehand.", "check_of_the_search": "Of 139 random reactions that were searched again, with 2.5 times the effort and other random starts, 0 of 263 species and 2 of 32 saddles came out over 4 kJ/mol lower. The largest fall in a barrier was 41 kJ/mol (13%). The reaction enthalpies moved by a mean of 0.1 kJ/mol (0.04%). That leaves out 1 whose repeat hadn't ended.", "products_less_reactants": {"enthalpy_at_298_K_kJ_per_mol": {"ωB97M-V": 66.2, "PBE0-D3(BJ)": 61.8, "r²SCAN-D4": 48.2, "ωB97M(2)": 58.9}, "agreement": "The 4 values agree on its sign. They span 18 kJ/mol, or 27% of ωB97M-V's.", "its_parts_kJ_per_mol": {"ωB97M-V electronic energy": 82.1, "spin–orbit shift": 0.0, "PBE0-D3(BJ) zero-point energy": -19.0, "heating to 298 K": 3.1}, "PBE0-D3(BJ)_entropy_at_298_K_J_per_mol_K": 243, "ωB97M-V_Gibbs_energy_at_1_bar_kJ_per_mol": {"298 K": -6, "500 K": -54, "700 K": -101}, "D3(BJ)_dispersion's_part_of_PBE0's_value_kJ_per_mol": 53.0}, "barrier": {"path": "One step, in the reactant's spin, in which a hydrogen moves from the ligand's β carbon to the centre, through a four-membered ring. No other mechanism was searched, and one may be faster.", "search": "It's the lowest found in 48 tries with the learned potential OrbMol-v2, refined in PBE0-D3(BJ). It was followed downhill to both sides in PBE0-D3(BJ) too.", "check_against_measurements": "This reaction counts as unchecked, as the check had too few cases like it. A check on 9 measured activation energies (of β-hydride elimination from alkyls of B, Al and Ga, and of the decay of SiH4, Si2H6 and GeH4) missed its marks, as only 5 gave a saddle in PBE0. With ωB97M-V added for such saddles, 9 of the same cases give one, and ωB97M-V is off by a mean of 10 kJ/mol (6.3%), and most on Si2H6, whose saddle lies under its products. Its changes between like molecules are 83% off, and too few are clear for a verdict.", "from_the_separate_reactants_to_the_saddle_without_tunnelling": {"enthalpy_at_298_K_kJ_per_mol": {"ωB97M-V": 330.6, "PBE0-D3(BJ)": 315.2, "r²SCAN-D4": 294.7, "ωB97M(2)": 324.0}, "agreement": "The 4 values agree on its sign. They span 36 kJ/mol, or 11% of ωB97M-V's.", "its_parts_kJ_per_mol": {"ωB97M-V electronic energy": 349.2, "spin–orbit shift": 0.0, "PBE0-D3(BJ) zero-point energy": -19.4, "heating to 298 K": 0.8}, "PBE0-D3(BJ)_entropy_at_298_K_J_per_mol_K": 20, "ωB97M-V_Gibbs_energy_at_1_bar_kJ_per_mol": {"298 K": 325, "500 K": 322, "700 K": 319}, "D3(BJ)_dispersion's_part_of_PBE0's_value_kJ_per_mol": 5.8}, "saddle_in_PBE0-D3(BJ)": {"imaginary_wavenumber_cm⁻¹": 832, "breaking": [{"bond": "C–H", "length_Å": 1.237, "order": 0.6}, {"bond": "P–N", "length_Å": 2.322, "order": 0.24}], "forming": [{"bond": "P–H", "length_Å": 1.798, "order": 0.23}], "moving_hydrogen's_intrinsic_charge_e": 0.0, "centre's_intrinsic_charge_e": 0.95, "atoms_Å": "P 0.000 0.000 0.000; C 2.429 2.828 0.248; C 0.935 2.682 -0.013; C 0.178 3.967 0.294; N 0.379 1.519 0.673; C 0.317 1.627 2.144; C 1.107 0.557 2.881; C -1.128 1.662 2.620; H 2.638 3.035 1.301; H 2.837 3.656 -0.337; H 2.961 1.917 -0.031; H 0.790 2.469 -1.068; H 0.300 4.289 1.330; H 0.556 4.771 -0.341; H -0.887 3.846 0.094; H 0.777 2.584 2.396; H 2.133 0.498 2.518; H 0.646 -0.424 2.764; H 1.131 0.789 3.948; H -1.685 2.457 2.123; H -1.620 0.712 2.399; H -1.174 1.830 3.698; C 3.026 -1.694 -1.126; C 1.868 -1.695 -0.131; C 2.393 -2.177 1.217; N 0.638 -2.147 -0.611; C 0.045 -3.301 0.034; C -0.578 -4.209 -1.023; C -1.001 -2.992 1.110; H 3.854 -1.057 -0.798; H 2.709 -1.395 -2.119; H 3.397 -2.721 -1.201; H 1.728 -0.486 0.089; H 3.231 -1.562 1.552; H 1.628 -2.181 1.989; H 2.764 -3.199 1.109; H 0.820 -3.907 0.526; H -0.986 -5.122 -0.579; H 0.169 -4.484 -1.769; H -1.392 -3.696 -1.539; H -0.590 -2.377 1.914; H -1.846 -2.447 0.686; H -1.385 -3.914 1.555; C 0.828 1.695 -3.535; C 0.836 0.446 -2.657; C 0.731 -0.803 -3.524; N -0.189 0.498 -1.609; C -1.588 0.461 -2.078; C -2.302 -0.862 -1.847; C -2.386 1.626 -1.512; H 1.630 1.624 -4.273; H 0.977 2.613 -2.966; H -0.109 1.790 -4.087; H 1.794 0.426 -2.133; H 1.595 -0.875 -4.189; H 0.679 -1.686 -2.885; H -0.159 -0.762 -4.157; H -1.523 0.605 -3.158; H -3.270 -0.854 -2.353; H -2.486 -1.033 -0.785; H -1.707 -1.692 -2.220; H -3.396 1.635 -1.928; H -1.905 2.577 -1.748; H -2.471 1.549 -0.426"}}, "rates": {"method": "Transition-state theory for this one path, with no tunnelling or recrossing. It's capped where the step or its reverse would outrun the collisions of hard spheres 5 Å across. It's the forward rate alone, in the high-pressure limit, so a small molecule at a reactor's pressure can be far slower, and a surface far faster. The rates aren't checked against measurements, and an error of 10 kJ/mol changes one 8-fold at 300 °C. The methods share their entropies, whose error can be tenfold too, and isn't in the spread.", "200 °C": {"log10_of_the_rate_per_s": {"ωB97M-V": -22.6, "PBE0-D3(BJ)": -20.9, "r²SCAN-D4": -18.6, "ωB97M(2)": -21.8}, "spread_across_methods_in_powers_of_ten": 4.0, "in_ωB97M-V": {"set_by": "the saddle", "ΔH_kJ_per_mol": 331, "log10_of_the_prefactor_of_exp(−ΔH/RT)_per_s": 13.9}}, "300 °C": {"log10_of_the_rate_per_s": {"ωB97M-V": -16.2, "PBE0-D3(BJ)": -14.8, "r²SCAN-D4": -12.9, "ωB97M(2)": -15.6}, "spread_across_methods_in_powers_of_ten": 3.3, "in_ωB97M-V": {"set_by": "the saddle", "ΔH_kJ_per_mol": 331, "log10_of_the_prefactor_of_exp(−ΔH/RT)_per_s": 13.9}}, "400 °C": {"log10_of_the_rate_per_s": {"ωB97M-V": -11.7, "PBE0-D3(BJ)": -10.5, "r²SCAN-D4": -8.9, "ωB97M(2)": -11.1}, "spread_across_methods_in_powers_of_ten": 2.8, "in_ωB97M-V": {"set_by": "the saddle", "ΔH_kJ_per_mol": 330, "log10_of_the_prefactor_of_exp(−ΔH/RT)_per_s": 14.0}}}, "species": [{"species": "P(NiPr2)3", "name": "tris(diisopropylamino)phosphine", "formula": "C18H42N3P", "spin": "singlet", "starts_relaxed": {"by the learned potential": 48, "by DFT, until clearly higher": 1}, "in_PBE0-D3(BJ)": {"bonds_to_the_centre": [{"ligand": "NiPr2", "count": 3, "distances_Å": {"P–N": 1.71}, "bond_order": 0.9, "relaxed_force_constant_N_per_m": 341, "ligand's_intrinsic_charge_e": -0.3}], "angles_degrees": {"N–P–N": [105]}, "centre's_charge_e": {"intrinsic": 0.88, "Bader": 2.14}, "dipole_moment_D": 1.38, "highest_filled_level_eV": -5.02, "orbital_gap_eV": 4.8, "zero_point_energy_kJ_per_mol": 1547.2, "entropy_at_298_K_J_per_mol_K": 741, "strongest_harmonic_infrared_bands_[cm⁻¹,km/mol]": [[974, 165], [1238, 198], [3050, 264], [3125, 152], [3128, 200]], "atoms_Å": "P 0.000 0.000 0.000; C 2.930 2.465 1.000; C 1.625 2.298 0.226; C 0.957 3.654 0.021; N 0.733 1.308 0.822; C 0.219 1.643 2.156; C 0.513 0.569 3.191; C -1.261 2.006 2.173; H 2.757 2.894 1.990; H 3.601 3.144 0.467; H 3.440 1.512 1.134; H 1.881 1.921 -0.764; H 0.694 4.117 0.974; H 1.632 4.338 -0.498; H 0.048 3.549 -0.569; H 0.767 2.536 2.464; H 1.581 0.355 3.242; H -0.009 -0.356 2.945; H 0.180 0.890 4.181; H -1.475 2.817 1.477; H -1.870 1.144 1.895; H -1.562 2.324 3.174; C 3.315 -1.710 -1.322; C 2.647 -0.966 -0.168; C 3.370 -1.268 1.141; N 1.210 -1.205 -0.093; C 0.814 -2.587 0.207; C -0.129 -3.172 -0.832; C 0.242 -2.774 1.607; H 4.368 -1.428 -1.394; H 2.833 -1.488 -2.273; H 3.280 -2.792 -1.174; H 2.771 0.100 -0.356; H 4.427 -1.000 1.065; H 2.928 -0.706 1.962; H 3.320 -2.330 1.389; H 1.736 -3.171 0.161; H -0.338 -4.221 -0.610; H 0.304 -3.113 -1.831; H -1.077 -2.635 -0.838; H 0.936 -2.411 2.366; H -0.698 -2.230 1.713; H 0.046 -3.831 1.798; C 0.932 1.935 -3.325; C 0.814 0.574 -2.642; C 0.640 -0.524 -3.685; N -0.214 0.544 -1.607; C -1.592 0.734 -2.079; C -2.443 -0.529 -2.023; C -2.304 1.884 -1.384; H 1.773 1.935 -4.022; H 1.085 2.733 -2.600; H 0.035 2.173 -3.900; H 1.760 0.382 -2.138; H 1.473 -0.515 -4.393; H 0.600 -1.503 -3.210; H -0.278 -0.387 -4.261; H -1.504 1.009 -3.133; H -3.425 -0.344 -2.462; H -2.589 -0.846 -0.988; H -1.970 -1.345 -2.569; H -3.296 2.036 -1.816; H -1.740 2.812 -1.484; H -2.429 1.673 -0.322"}}, {"species": "PH(NiPr2)2", "name": "bis(diisopropylamino)phosphine", "formula": "C12H29N2P", "spin": "singlet", "starts_relaxed": {"by the learned potential": 48, "by DFT, until clearly higher": 1}, "in_PBE0-D3(BJ)": {"bonds_to_the_centre": [{"ligand": "H", "count": 1, "distances_Å": {"P–H": 1.425}, "bond_order": 0.9, "relaxed_force_constant_N_per_m": 306, "ligand's_intrinsic_charge_e": -0.08}, {"ligand": "NiPr2", "count": 2, "distances_Å": {"P–N": 1.696}, "bond_order": 0.92, "relaxed_force_constant_N_per_m": 372, "ligand's_intrinsic_charge_e": -0.29}], "angles_degrees": {"H–P–N": [94, 99], "N–P–N": [111]}, "centre's_charge_e": {"intrinsic": 0.64, "Bader": 1.97}, "dipole_moment_D": 1.59, "highest_filled_level_eV": -5.82, "orbital_gap_eV": 5.58, "zero_point_energy_kJ_per_mol": 1053.7, "entropy_at_298_K_J_per_mol_K": 597, "strongest_harmonic_infrared_bands_[cm⁻¹,km/mol]": [[970, 156], [1238, 205], [3045, 126], [3124, 257], [3133, 142]], "atoms_Å": "P 0.000 0.000 0.000; H 1.242 -0.422 0.556; C -0.041 -1.875 -2.611; C -1.172 -1.876 -1.588; C -2.330 -1.010 -2.060; N -0.722 -1.516 -0.240; C -0.658 -2.586 0.748; C 0.314 -3.696 0.364; C -2.038 -3.139 1.080; H 0.780 -2.515 -2.287; H -0.395 -2.232 -3.582; H 0.348 -0.863 -2.744; H -1.545 -2.901 -1.515; H -3.165 -1.064 -1.362; H -2.677 -1.336 -3.044; H -2.017 0.033 -2.144; H -0.275 -2.123 1.659; H -0.014 -4.219 -0.537; H 0.389 -4.435 1.165; H 1.310 -3.290 0.178; H -2.482 -3.654 0.225; H -2.711 -2.333 1.375; H -1.976 -3.860 1.898; C -2.913 1.237 0.941; C -1.556 1.749 1.403; C -1.108 2.945 0.576; N -0.540 0.692 1.447; C -0.060 0.307 2.771; C -1.157 -0.249 3.672; C 0.690 1.444 3.457; H -2.869 0.917 -0.100; H -3.234 0.385 1.542; H -3.669 2.022 1.020; H -1.673 2.095 2.432; H -0.162 3.340 0.951; H -0.963 2.661 -0.468; H -1.857 3.739 0.613; H 0.666 -0.492 2.600; H -1.666 -1.089 3.199; H -1.906 0.512 3.904; H -0.735 -0.591 4.620; H 0.036 2.293 3.664; H 1.511 1.793 2.828; H 1.103 1.110 4.412"}}, {"species": "iPrN=CMe2", "name": "N-isopropyl-2-propanimine", "formula": "C6H13N", "smiles": "CC(C)=NC(C)C", "spin": "singlet"}], "run_times": ["search over shapes, conformers and spins, with the learned potential OrbMol-v2, 3 runs (20 to 64 atoms): 51 to 720 s each on 4 vCPUs (AMD EPYC, Intel Xeon).", "PBE0-D3(BJ) relaxations and vibrations, in the DFT code (64 atoms): 652 s on 32 vCPUs (AMD EPYC).", "single points in four functionals, with PBE0's charges and bond orders, in the DFT code, 2 runs (64 atoms): 464 to 599 s each on 32 vCPUs (AMD EPYC).", "PBE0-D3(BJ) relaxations and vibrations, in the DFT code (44 atoms): 402 s on 16 vCPUs (Intel Xeon).", "single points in four functionals, with PBE0's charges and bond orders, in the DFT code (44 atoms): 370 s on 16 vCPUs (AMD EPYC).", "PBE0-D3(BJ) relaxations and vibrations, in the DFT code (20 atoms): 37 s on 8 vCPUs (AMD EPYC).", "single points in four functionals, with PBE0's charges and bond orders, in the DFT code (20 atoms): 65 s on 8 vCPUs (AMD EPYC).", "search for the saddle point, with the learned potential OrbMol-v2 (64 atoms): 7,816 s on 4 vCPUs (AMD EPYC).", "PBE0-D3(BJ) saddle search and vibrations, in the DFT code (64 atoms): 1,766 s on 32 vCPUs (AMD EPYC)."]}